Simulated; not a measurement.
{"formula": "RhPtIn2", "space_group": "P4/mmm", "property": "electric field gradients and quadrupole couplings", "method": {"name": "r²SCAN", "program": "dft", "known_error": "These runs use's own PAW data, which differ from the ground state's."}, "notes": ["The gradients are for atoms at rest. Vzz is the tensor's principal value of largest size. A coupling is the size of eQVzz/h, for the isotope's tabulated quadrupole moment Q (Stone, IAEA, INDC(NDS)-0833, 2021).", "Spin–orbit coupling is left out, which can move the gradients at and beside Pt and In. In our tests it moved some heavy elements' by next to nothing, and Bi's in Bi₂Se₃ by over half.", "We haven't compared a gradient at Pt with measurement, so the known error doesn't cover it."], "caution": "Some of these results are doubtful; see the notes after them.", "values": {"sites": {"Rh": {"Vzz_1e21_V_per_m2": 1.66, "asymmetry": 0.0}, "Pt": {"Vzz_1e21_V_per_m2": 12.3, "asymmetry": 0.0, "Vzz_axis": "along c"}, "In": {"Vzz_1e21_V_per_m2": -4.62, "asymmetry": 0.47, "isotope": "115In", "quadrupole_coupling_size_MHz": 86.2, "highest_NQR_line_MHz": 14.1}}}, "structure": {"cell": {"a": 4.304, "c": 3.677}, "sites": [["Rh", "1a", 0, 0, 0], ["Pt", "1c", 0.5, 0.5, 0], ["In", "2e", 0, 0.5, 0.5]], "relaxed_in": "r²SCAN", "starting_structure": "a calculated one from the Alexandria database"}, "ground_state": {"method": "r²SCAN", "program": "dft", "energy_above_hull_meV_per_atom": 75, "magnetic_order": "none"}, "notes_on_the_results": {"notes": ["By Löwdin's projections in the DFT code, Pt's d orbitals hold 9.11 electrons, and dxy + dx²−y² − (dxz + dyz)/2 − dz² is −0.03, with z along the axis of Vzz. These counts move charge from anions to cations, so they compare only between sites with like neighbours, and to about 0.03 electron. A positive imbalance makes Vzz more positive, but uneven p orbitals, which aren't counted, often outweigh it.", "The gradient at Pt is what is left of large parts that cancel.", "At Rh and In, a coarser mesh of k-points may change the gradient by up to a quarter, or by 0.04 × 10²¹ V/m² where it is small.", "The remaining notes are on the crystal's structure and ground state.", "The crystal's relaxation moved far from the starting structure.", "The crystal's relaxation began in space group Cmmm with 4 atoms in the primitive cell, and ended within 0.03 Å of the higher symmetry of space group P4/mmm."]}, "run_times": {"this_property": ["r²SCAN single point with electric field gradients (4 atoms, 14,196 k-points): 56 s on 4 vCPUs (Intel Xeon).", "r²SCAN single point with electric field gradients on a coarser k-mesh as a check (4 atoms, 5,850 k-points): 31 s on 4 vCPUs (Intel Xeon).", "r²SCAN single point (4 atoms, 3,042 k-points): 48 s on 4 vCPUs (Intel Xeon).", "Together these used 9.0 vCPU-minutes."]}}